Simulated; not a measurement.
{"series": "The ions of HfCl₂₋ₙ(NMe2)ₙ, in the gas", "what_changes": "the number of Cl ligands that NMe2 replaces, n", "about": "These values are gathered from the members' own records, and the series may have further members that aren't given here. A pair of members is compared in the methods that have both. The methods disagree on it if two put it in opposite orders, each by more than any stated margin, and it's otherwise too close to tell if one is within that margin. Signs are counted likewise. A percentage is null where the mean size is within the margin. Agreement between methods doesn't show that they're right.", "quantities": [{"quantity": "the vertical ionisation energy, in eV", "methods_and_checks": ["Single points in PySCF, in a triple-zeta basis with diffuse functions (quadruple zeta for CCSD(T)), on ωB97X-D3(BJ) structures, with a shared spin–orbit shift and, unless the value is vertical, zero-point energy. A member may never have been made. The check that follows covers only the members that are marked as within it. On 24 measured vertical ionisation energies of transition metals' compounds (d⁰ and d¹⁰ halides and oxides, metallocenes and two carbonyls), ωB97M-V is off by a mean of 0.22 eV (2.3%), which passes the limit of 5% that was set beforehand, as do its trends."], "members": [{"member": "HfCl2", "note": "In the reference determinant of CCSD(T), HfCl2 is a mixture of spins (⟨S²⟩ is 0.51, against 0.00 for a pure singlet), which makes CCSD(T) and B2GP-PLYP-D3(BJ) less sure.", "ωB97M-V": 8.28, "PBE0-D3(BJ)": 8.09, "r²SCAN-D4": 8.15, "B2GP-PLYP-D3(BJ)": 8.03, "CCSD(T)": 8.15}, {"member": "HfCl(NMe2)", "ωB97M-V": 6.94, "PBE0-D3(BJ)": 6.66, "r²SCAN-D4": 6.73, "B2GP-PLYP-D3(BJ)": 6.76, "CCSD(T)": 6.97}, {"member": "Hf(NMe2)2", "ωB97M-V": 6.07, "PBE0-D3(BJ)": 5.8, "r²SCAN-D4": 5.65, "B2GP-PLYP-D3(BJ)": 5.89, "CCSD(T)": 6.1}], "agreement": {"margin": 0.05, "all methods": {"on_each_member's_sign": {"agree": 3, "disagree": 0}, "on_each_pair's_order": {"agree": 3, "disagree": 0}}, "PBE0-D3(BJ) against ωB97M-V": {"on_each_member's_sign": {"agree": 3, "disagree": 0}, "on_each_pair's_order": {"agree": 3, "disagree": 0}, "mean_difference": -0.247, "mean_absolute_difference_as_percent_of_the_mean_size": 3.5, "mean_absolute_difference_in_changes_between_members_as_percent_of_their_mean_size": 4.1}, "r²SCAN-D4 against ωB97M-V": {"on_each_member's_sign": {"agree": 3, "disagree": 0}, "on_each_pair's_order": {"agree": 3, "disagree": 0}, "mean_difference": -0.253, "mean_absolute_difference_as_percent_of_the_mean_size": 3.6, "mean_absolute_difference_in_changes_between_members_as_percent_of_their_mean_size": 13.1}, "B2GP-PLYP-D3(BJ) against ωB97M-V": {"on_each_member's_sign": {"agree": 3, "disagree": 0}, "on_each_pair's_order": {"agree": 3, "disagree": 0}, "mean_difference": -0.203, "mean_absolute_difference_as_percent_of_the_mean_size": 2.9, "mean_absolute_difference_in_changes_between_members_as_percent_of_their_mean_size": 3.2}, "CCSD(T) against ωB97M-V": {"on_each_member's_sign": {"agree": 3, "disagree": 0}, "on_each_pair's_order": {"agree": 3, "disagree": 0}, "mean_difference": -0.0233, "mean_absolute_difference_as_percent_of_the_mean_size": 0.9, "mean_absolute_difference_in_changes_between_members_as_percent_of_their_mean_size": 7.2}}}, {"quantity": "the adiabatic ionisation energy, in eV", "methods_and_checks": ["Single points in PySCF, in a triple-zeta basis with diffuse functions (quadruple zeta for CCSD(T)), on ωB97X-D3(BJ) structures, with a shared spin–orbit shift and, unless the value is vertical, zero-point energy. A member may never have been made. Each ion has the lowest form that any start reached. Other isomers weren't searched for, and may lie lower. The check that follows covers only the members that are marked as within it. On 23 measured adiabatic ionisation energies of transition metals' compounds (small oxides, carbonyls, Cp compounds and three monofluorides), ωB97M-V is off by a mean of 0.22 eV (2.9%), which passes the limit of 5% that was set beforehand, as do its trends."], "members": [{"member": "HfCl2", "note": "In the reference determinant of CCSD(T), HfCl2 is a mixture of spins (⟨S²⟩ is 0.51, against 0.00 for a pure singlet), which makes CCSD(T) and B2GP-PLYP-D3(BJ) less sure.", "ωB97M-V": 7.66, "PBE0-D3(BJ)": 7.4, "r²SCAN-D4": 7.34, "B2GP-PLYP-D3(BJ)": 7.46, "CCSD(T)": 7.61}, {"member": "HfCl(NMe2)", "ωB97M-V": 6.64, "PBE0-D3(BJ)": 6.35, "r²SCAN-D4": 6.34, "B2GP-PLYP-D3(BJ)": 6.48, "CCSD(T)": 6.71}, {"member": "Hf(NMe2)2", "ωB97M-V": 5.87, "PBE0-D3(BJ)": 5.61, "r²SCAN-D4": 5.44, "B2GP-PLYP-D3(BJ)": 5.72, "CCSD(T)": 5.95}], "agreement": {"margin": 0.05, "all methods": {"on_each_member's_sign": {"agree": 3, "disagree": 0}, "on_each_pair's_order": {"agree": 3, "disagree": 0}}, "PBE0-D3(BJ) against ωB97M-V": {"on_each_member's_sign": {"agree": 3, "disagree": 0}, "on_each_pair's_order": {"agree": 3, "disagree": 0}, "mean_difference": -0.27, "mean_absolute_difference_as_percent_of_the_mean_size": 4.0, "mean_absolute_difference_in_changes_between_members_as_percent_of_their_mean_size": 1.7}, "r²SCAN-D4 against ωB97M-V": {"on_each_member's_sign": {"agree": 3, "disagree": 0}, "on_each_pair's_order": {"agree": 3, "disagree": 0}, "mean_difference": -0.35, "mean_absolute_difference_as_percent_of_the_mean_size": 5.2, "mean_absolute_difference_in_changes_between_members_as_percent_of_their_mean_size": 7.3}, "B2GP-PLYP-D3(BJ) against ωB97M-V": {"on_each_member's_sign": {"agree": 3, "disagree": 0}, "on_each_pair's_order": {"agree": 3, "disagree": 0}, "mean_difference": -0.17, "mean_absolute_difference_as_percent_of_the_mean_size": 2.5, "mean_absolute_difference_in_changes_between_members_as_percent_of_their_mean_size": 2.8}, "CCSD(T) against ωB97M-V": {"on_each_member's_sign": {"agree": 3, "disagree": 0}, "on_each_pair's_order": {"agree": 3, "disagree": 0}, "mean_difference": 0.0333, "mean_absolute_difference_as_percent_of_the_mean_size": 1.0, "mean_absolute_difference_in_changes_between_members_as_percent_of_their_mean_size": 7.3}}}, {"quantity": "the adiabatic electron affinity, in eV", "methods_and_checks": ["Single points in PySCF, in a triple-zeta basis with diffuse functions (quadruple zeta for CCSD(T)), on ωB97X-D3(BJ) structures, with a shared spin–orbit shift and, unless the value is vertical, zero-point energy. A member may never have been made. Each ion has the lowest form that any start reached. Other isomers weren't searched for, and may lie lower. The check that follows covers only the members that are marked as within it. On 36 measured adiabatic electron affinities of transition metals' compounds (mostly oxides and carbonyls, with only two halides), ωB97M-V is off by a mean of 0.20 eV (9.8%), which passes the limit of 12% that was set beforehand, as do its trends."], "members": [{"member": "HfCl2", "note": "In the reference determinant of CCSD(T), HfCl2 is a mixture of spins (⟨S²⟩ is 0.51, against 0.00 for a pure singlet), which makes CCSD(T) and B2GP-PLYP-D3(BJ) less sure.", "ωB97M-V": 1.25, "PBE0-D3(BJ)": 1.28, "r²SCAN-D4": 1.24, "B2GP-PLYP-D3(BJ)": 1.35, "CCSD(T)": 1.35}, {"member": "HfCl(NMe2)", "ωB97M-V": 0.55, "PBE0-D3(BJ)": 0.66, "r²SCAN-D4": 0.6, "B2GP-PLYP-D3(BJ)": 0.56, "CCSD(T)": 0.54}, {"member": "Hf(NMe2)2", "note": "In ωB97M-V the anion lies above the neutral and a free electron, so it's at best metastable. Hf(NMe2)2⁻ holds its electron so weakly that more diffuse functions might bind it markedly more.", "ωB97M-V": -0.09, "PBE0-D3(BJ)": 0.09, "r²SCAN-D4": 0.25, "B2GP-PLYP-D3(BJ)": -0.06, "CCSD(T)": -0.06}], "agreement": {"margin": 0.05, "all methods": {"on_each_member's_sign": {"agree": 2, "disagree": 1}, "on_each_pair's_order": {"agree": 3, "disagree": 0}}, "PBE0-D3(BJ) against ωB97M-V": {"on_each_member's_sign": {"agree": 2, "disagree": 1}, "on_each_pair's_order": {"agree": 3, "disagree": 0}, "mean_difference": 0.107, "mean_absolute_difference_as_percent_of_the_mean_size": 16.9, "mean_absolute_difference_in_changes_between_members_as_percent_of_their_mean_size": 11.2}, "r²SCAN-D4 against ωB97M-V": {"on_each_member's_sign": {"agree": 2, "disagree": 1}, "on_each_pair's_order": {"agree": 3, "disagree": 0}, "mean_difference": 0.127, "mean_absolute_difference_as_percent_of_the_mean_size": 21.2, "mean_absolute_difference_in_changes_between_members_as_percent_of_their_mean_size": 26.1}, "B2GP-PLYP-D3(BJ) against ωB97M-V": {"on_each_member's_sign": {"agree": 3, "disagree": 0}, "on_each_pair's_order": {"agree": 3, "disagree": 0}, "mean_difference": 0.0467, "mean_absolute_difference_as_percent_of_the_mean_size": 7.4, "mean_absolute_difference_in_changes_between_members_as_percent_of_their_mean_size": 6.7}, "CCSD(T) against ωB97M-V": {"on_each_member's_sign": {"agree": 3, "disagree": 0}, "on_each_pair's_order": {"agree": 3, "disagree": 0}, "mean_difference": 0.04, "mean_absolute_difference_as_percent_of_the_mean_size": 7.4, "mean_absolute_difference_in_changes_between_members_as_percent_of_their_mean_size": 8.2}}}, {"quantity": "the peak of the total cross section for ionisation by electrons, in Å²", "methods_and_checks": ["The binary-encounter-Bethe (BEB) model, on PySCF's Hartree–Fock orbitals with its threshold moved to DFT's ionisation energy, or on G₀W₀'s levels from ωB97X-D3(BJ). Both have core potentials beyond Ne. On 1 measured peak cross section of a transition metal's compound, BEB on Hartree–Fock's levels is off by 0.30 Å² (2.0%), but that is too few to judge."], "members": [{"member": "HfCl2", "note": "In the reference determinant of CCSD(T), HfCl2 is a mixture of spins (⟨S²⟩ is 0.51, against 0.00 for a pure singlet), which makes CCSD(T) and B2GP-PLYP-D3(BJ) less sure.", "BEB on Hartree–Fock's levels": 11.0, "BEB on G₀W₀'s levels": 12.1}, {"member": "HfCl(NMe2)", "BEB on Hartree–Fock's levels": 15.8, "BEB on G₀W₀'s levels": 17.8}, {"member": "Hf(NMe2)2", "BEB on Hartree–Fock's levels": 21.1, "BEB on G₀W₀'s levels": 24.0}], "agreement": {"BEB on G₀W₀'s levels against BEB on Hartree–Fock's levels": {"on_each_member's_sign": {"agree": 3, "disagree": 0}, "on_each_pair's_order": {"agree": 3, "disagree": 0}, "mean_difference": 2.0, "mean_absolute_difference_as_percent_of_the_mean_size": 12.5, "mean_absolute_difference_in_changes_between_members_as_percent_of_their_mean_size": 17.8}}}, {"quantity": "the mean static electronic polarisability, in Å³", "methods_and_checks": ["ωB97M-V without its VV10 term, in PySCF, with all electrons in x2c-TZVPPall and diffuse functions. The polarisability is the electronic part alone, from the dipole in small static fields. The check that follows covers only the members that are marked as within it. On 16 measured polarisabilities (of hydrides, halides, three metallocenes and OsO4), ωB97M-V is off by a mean of 0.31 Å³ (3.6%), which passes the limit of 6% that was set beforehand, as do its trends."], "members": [{"member": "HfCl2", "note": "In the reference determinant of CCSD(T), HfCl2 is a mixture of spins (⟨S²⟩ is 0.51, against 0.00 for a pure singlet), which makes CCSD(T) and B2GP-PLYP-D3(BJ) less sure.", "ωB97M-V": 12.6}, {"member": "HfCl(NMe2)", "ωB97M-V": 17.5}, {"member": "Hf(NMe2)2", "ωB97M-V": 22.2}]}]}